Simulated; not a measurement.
{"formula": "Ba4AgI5", "space_group": "Immm", "property": "band gap", "method": {"name": "HSE06, without phonons or spin–orbit coupling", "program": "dft", "known_error": "In our tests HSE06 left no gap in two magnets that are measured to have one of about 1 eV or more."}, "notes": ["The calculation keeps the crystal's symmetry, so it could miss a gap that needs orbitals or charges to order, or atoms to pair.", "The remaining notes are on the crystal's structure and ground state.", "Without a U, r²SCAN+rVV10 can turn an insulating oxide or halide with moments into a metal.", "r²SCAN+rVV10 can give a metal moments that are too large, or that the real one lacks, and can choose the wrong order."], "caution": "The crystal's structure or ground state is in some doubt; see the notes after the results.", "values": {"band_gap_eV": 0.0, "sizes_of_the_largest_moments_within_atomic_spheres_μB": {"Ag": 0.15, "Ba": 0.12}}, "structure": {"cell": {"a": 5.041, "b": 9.127, "c": 20.203}, "sites": [["Ag", "2a", 0, 0, 0], ["Ba", "4h", 0, 0.2647, 0.5], ["Ba", "4i", 0, 0, 0.1834], ["I", "2d", 0.5, 0, 0.5], ["I", "8l", 0, 0.2329, 0.3299]], "relaxed_in": "r²SCAN+rVV10", "starting_structure": "a calculated one from the Alexandria database"}, "ground_state": {"method": "r²SCAN+rVV10", "program": "dft", "energy_above_hull_meV_per_atom": 78, "band_gap_eV": 0.0, "band_gap_with_spin_orbit_eV": 0.0, "magnetic_order": "ferromagnetic", "kind_of_order_is_decided_in_this_method": false}, "notes_on_the_results": {"notes": ["The valence and conduction bands overlap, by at least 0.11 eV.", "It isn't counted as a half-metal in HSE06: the minority spin has a gap of 2.38 eV, but the Fermi level lies at or beyond its upper edge.", "The remaining notes are on the crystal's structure and ground state.", "The crystal's relaxation began in space group C2/m with 10 atoms in the primitive cell, and ended within 0.03 Å of the higher symmetry of space group Immm.", "The magnetic order is undecided, since a rougher run with opposed spins, which are slight within the atomic spheres, ended near or below parallel spins and wasn't followed up."]}, "run_times": {"this_property": ["HSE06 single point with band energies (10 atoms, 36 k-points, bands at 6 k-points, spin-polarised): 29 s on 32 vCPUs (AMD EPYC).", "PBEsol+U single point (10 atoms, 9 k-points, spin-polarised): 5 s on 4 vCPUs (AMD EPYC).", "HSE06 single point (10 atoms, 36 k-points, spin-polarised): 19 s on 32 vCPUs (AMD EPYC).", "Together these used 26 vCPU-minutes."]}}